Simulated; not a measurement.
{"formula": "AgBi4F13", "space_group": "I-4", "property": "point defect", "of": {"defect": "F vacancy", "site": ["F", "8g", 0.0665, 0.3588, 0.8935]}, "method": {"name": "DD-RSH-CAM supercell at one k-point, with the atoms held where r²SCAN left them after a search in PBEsol, and corrected for its size", "program": "VASP 6.6.1, with our DFT code for the band gap and the permittivities, and pydefect 0.10.1 for the correction", "known_error": "Seven anion vacancies' levels were 0.2 eV from measured ones on average."}, "notes": ["A charge more negative than −1 would be unusual for this defect, and isn't counted.", "In our tests on seven alkali halides, DD-RSH-CAM's gap was within 0.45 eV of the measured one in five, and 0.8 and 1.3 eV too wide in the two fluorides. So this gap may be too wide, and levels may lie nearer one edge or both than is given.", "The remaining notes are on the crystal's structure and ground state.", "r²SCAN puts Cu's and Ag's filled d levels too high, so such a compound's gap is typically 1 to 2 eV too narrow, and can close.", "With spin–orbit coupling a gap in r²SCAN is usually too narrow, so it needn't be nearer the real one than the gap without."], "caution": "Some of these results are doubtful; see the notes after them.", "values": {"host_band_gap_eV": 7.98, "stable_charges": [1, -1], "further_charges_may_be_stable": true, "transition_levels": [{"charges": "+1/-1", "above_valence_band_eV": 5.46, "below_conduction_band_eV": 2.52}]}, "structure": {"cell": {"a": 9.093, "c": 6.043}, "sites": [["Ag", "2a", 0, 0, 0], ["Bi", "8g", 0.0618, 0.2976, 0.5095], ["F", "2c", 0, 0.5, 0.25], ["F", "8g", 0.0665, 0.3588, 0.8935], ["F", "8g", 0.0834, 0.8588, 0.6871], ["F", "8g", 0.1204, 0.7704, 0.2765]], "relaxed_in": "r²SCAN", "starting_structure": "a guess, made by putting other elements into another crystal's structure, and relaxing or resizing it with learned potentials"}, "ground_state": {"method": "r²SCAN", "program": "our DFT code", "energy_above_hull_meV_per_atom": 0, "magnetic_order": "none"}, "notes_on_the_results": {"notes": ["Charges from +1 to −3 were calculated, in a supercell of 72 atoms whose images lie 10.9 Å apart. There, at one mean-value k-point, away from Γ, VASP relaxed 13 defect structures with PBEsol, and then, with r²SCAN, the best at each charge that the defect held. A relaxation stops, often at its first step in the second functional, once it is predicted to gain under 4 meV more in the first or 8 meV in the second, and that gain is counted. One that runs out of steps may have up to 50 meV left. The size correction (after Kumagai and Oba) uses a static permittivity of 20 to 36 by axis. Of three sites it is on the one that is lowest at a charge of +1, by 0.05 and 0.08 eV in PBEsol. Its other charges were started only there, and on another site its levels may differ. Of the four sites that F has, only three were calculated.", "VASP then ran DD-RSH-CAM on five of the defect's structures and on the perfect cell, with the atoms held. Those are the states that were stable in r²SCAN or might become so, and the hybrid hasn't tested any other charge. The valence-band top is the perfect cell's highest level, moved by r²SCAN's step from its k-point to the true top, and the gap of 8.0 eV is DD-RSH-CAM's by our DFT code. These values leave out spin–orbit coupling, which narrows the ground state's gap by 0.84 eV. DD-RSH-CAM's share of exact exchange falls from 100% at short range to 30% at long range, which is the inverse of the crystal's electronic permittivity, and is half way between at 0.3 Å.", "The study in r²SCAN has these doubts. At a charge of −3, but for the move of the conduction-band bottom to HSE06's, electrons are bound hardly more deeply than in the perfect crystal, if at all, and may lie on the host. So that charge isn't counted. Whether a charge more negative than −1 is stable isn't known, since that turns on an energy that this method can't give. The hybrid ran only on its structures, so a level beside a charge of −3 isn't settled here either.", "As the Fermi level rises through the gap, the defect's charge seems to go from +1 to −1, then −3. (+1/−1) lies 5.46 eV above the valence-band top and 2.52 eV below the conduction-band bottom. It takes more than one electron at once (negative U), and there the charge 0 lies 0.46 eV higher. (−1/−3) isn't settled, and came out 6.01 eV above the valence-band top and 1.97 eV below the conduction-band bottom. It takes more than one electron at once (negative U), and there the charge −2 lies 0.39 eV higher.", "Counting from the valence-band top, the study from r²SCAN's energies, in HSE06's gap of 5.7 eV, has (+1/−1) at 3.78 eV; (−1/−3) at 4.35 eV. That puts (+1/−1) 1.88 eV and (−1/−3) 1.31 eV below HSE06's conduction-band bottom. Not all of that study's levels are settled.", "At a charge of +1, its 3 nearest Bi (at first 2.30 to 2.62 Å away) move about 0.2 Å outwards, and its 6 nearest F (at first 2.58 to 2.75 Å away) move by up to 0.2 Å inwards. At a charge of −1, its 3 nearest Bi (at first 2.30 to 2.62 Å away) move by up to 0.1 Å outwards and 0.4 Å inwards, and its 6 nearest F (at first 2.58 to 2.75 Å away) move by up to 0.2 Å outwards and 0.1 Å inwards. At a charge of −3, its 3 nearest Bi (at first 2.30 to 2.62 Å away) move by 0.2 to 0.8 Å inwards, and its 6 nearest F (at first 2.58 to 2.75 Å away) move by up to 0.5 Å outwards and 0.2 Å inwards.", "At a charge of −3, DD-RSH-CAM leaves a force of 0.8 eV/Å, net of any in the perfect cell, on an atom, so that state might gain up to some tenths of an eV by relaxing.", "At a charge of −3 the defect has more electrons than its kind usually holds. The extra electrons may be trapped on the host's atoms beside it, and no run shows whether they would be lower if trapped far away."]}, "run_times": {"this_property": ["Our DFT code, r²SCAN DFPT permittivity and Born charges with their ground state (18 atoms, 45 k-points, further k-points of its own for the field's response): 14 s on 16 vCPUs (AMD EPYC).", "Our DFT code, RPA@r²SCAN dielectric matrix at one q-point with its ground state (18 atoms, 3 k-points, 1,042 empty bands, 150 eV screening cutoff): 42 s on 16 vCPUs (Intel Xeon).", "Our DFT code, DD-RSH-CAM single point (18 atoms, 3×3×3 k-mesh): 60 s on 16 vCPUs (Intel Xeon).", "Our DFT code, DD-RSH-CAM's screened stand-in single point with band energies (18 atoms, 3×3×3 k-mesh, bands at 3 k-points): 85 s on 16 vCPUs (Intel Xeon).", "Our DFT code, r²SCAN single point (18 atoms, 45 k-points): 11 s on 4 vCPUs (AMD EPYC).", "Our DFT code, HSE06 single point with band energies (18 atoms, 3×3×3 k-mesh, bands at 3 k-points): 54 s on 16 vCPUs (AMD EPYC).", "Our DFT code, r²SCAN single point with band energies (18 atoms, 5×5×5 k-mesh, bands at 4 k-points): 29 s on 4 vCPUs (Intel Xeon).", "Our DFT code, r²SCAN DFPT Γ-point phonons, permittivity and Born charges with their ground state (18 atoms, 45 k-points, further k-points of its own for the field's response): 49 s on 16 vCPUs (AMD EPYC).", "pydefect, finite-size charge corrections, 18 runs: 2 to 3 s each on 4 vCPUs, summing to 45 s.", "Its runs, timed or not, include those on the perfect crystal, and the semilocal search for the defect's structures."]}}